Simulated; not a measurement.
{"formula": "BaFe4InO7", "space_group": "P2_1", "property": "orbital make-up of the electronic states", "method": {"name": "r²SCAN+U (U = 2.5 eV on Fe), with Löwdin's projections of the states", "program": "our DFT code", "known_error": "In our tests on eleven compounds of Cr to Ni, VASP's U, which acts on other orbitals than our DFT code's, gave the d states 1 to 9 points more of the valence edge, in one made the lowest empty state another band's, and moved the d states' centre up by up to 0.4 eV and the anion's p down by up to 0.6 in the five where those were compared, while another choice of orbitals often changes a share by 10 to 60% of itself."}, "notes": ["Our DFT code projects the states on free atoms' orbitals, made orthogonal by Löwdin's method, and our own script averages over energy, so counts and shares are approximate.", "A shell's centre is the mean energy of the middle 80% of its filled states, over all its element's atoms, and its marks are the means around their 10% and 90% points. Its count includes its share of the bonds, so a formally empty shell has one too.", "What a shell has below the lowest energy that is counted, as in the 2s bands of N, O and F, is left out, so its count can be short.", "Energies are from the valence-band top, and states are counted down to −12 eV, or −17 for Ba 5p and In 5s. A shell may have gaps between its marks, so its centre is a mean and needn't be a level. Weight in a distant band can pull a mark far out, and the centre too.", "The U lowers the filled states of the shell that it acts on and raises the empty ones, so these figures depend on its size.", "The shares of the highest filled and the lowest empty state are means over any states that are degenerate with them. Those within 0.3 eV can differ, since a flatter band nearby can outweigh that state.", "The empty d shell of Ba is projected on for the shares, and not for the counts.", "The d shell of Ba is wide enough to take in part of the neighbours' states, so its weight in the filled states can be too high.", "These states are calculated without spin–orbit coupling, which would split Ba 5p and In 5p.", "The remaining notes are on the crystal's structure and ground state.", "In our tests on oxides, the gap in r²SCAN with a U missed measured ones by 0.5 eV on average, and was about as often too wide as too narrow.", "r²SCAN+U can choose the wrong magnetic order, or give one to a crystal that really has none.", "With a U, an order of the d orbitals can distort a crystal far more than it really does."], "caution": "Some of these results are doubtful; see the notes after them.", "structure": {"cell": {"a": 6.211, "b": 8.991, "c": 6.247, "beta": 90.75}, "sites": [["Ba", "2a", 0.2363, 0, 0.271], ["Fe", "2a", 0.0023, 0.8733, 0.758], ["Fe", "2a", 0.2441, 0.6266, 0.9932], ["Fe", "2a", 0.2646, 0.6269, 0.5052], ["Fe", "2a", 0.4774, 0.8704, 0.7836], ["In", "2a", 0.2495, 0.2472, 0.7424], ["O", "2a", 0.0285, 0.7572, 0.4761], ["O", "2a", 0.0565, 0.2245, 0.0253], ["O", "2a", 0.2264, 0.4961, 0.7418], ["O", "2a", 0.2456, 0.0065, 0.7157], ["O", "2a", 0.2622, 0.5044, 0.2616], ["O", "2a", 0.4615, 0.7773, 0.0614], ["O", "2a", 0.4673, 0.2286, 0.466]], "relaxed_in": "r²SCAN+U (U = 2.5 eV on Fe)", "starting_structure": "a calculated one from the Materials Cloud three-dimensional crystals database, as copied in the data set Massive Atomic Diversity"}, "values": {"filled_shells": {"Ba 5p": {"electrons_per_atom": 5.9, "centre_eV": -12.57, "lower_mark_eV": -12.7, "upper_mark_eV": -12.1}, "Fe 3d": {"electrons_per_atom": 6.1, "centre_eV": -4.23, "lower_mark_eV": -7.3, "upper_mark_eV": -0.8}, "In 5s": {"electrons_per_atom": 0.5, "centre_eV": -6.56, "lower_mark_eV": -7.7, "upper_mark_eV": -3.6}, "In 5p": {"electrons_per_atom": 0.7, "centre_eV": -5.0, "lower_mark_eV": -6.6, "upper_mark_eV": -2.6}, "O 2p": {"electrons_per_atom": 5.2, "centre_eV": -3.96, "lower_mark_eV": -6.3, "upper_mark_eV": -1.8}}, "shares_within_0.3_eV_of_the_valence_band_top_percent": {"Fe 3d": 83, "O 2p": 14, "the rest": 2}, "shares_within_0.3_eV_of_the_conduction_band_bottom_percent": {"Fe 3d": 12, "In 5s": 12, "O 2p": 9, "In 5p": 1, "the rest": 67}, "shares_of_the_highest_filled_state_percent": {"Fe 3d": 84, "O 2p": 14, "the rest": 2}, "shares_of_the_lowest_empty_state_percent": {"In 5s": 12, "Fe 3d": 7, "O 2p": 6, "the rest": 74}, "other_spins_edge_below_the_valence_band_top_eV": 0.02, "other_spins_edge_above_the_conduction_band_bottom_eV": 0.16, "top_and_bottom_have_opposite_spins": false}, "ground_state": {"method": "r²SCAN+U", "program": "our DFT code", "energy_above_hull_meV_per_atom": 41, "magnetic_order": "ferrimagnetic"}, "notes_on_the_results": {"notes": ["The highest energy at which Ba 5p holds most of the states is −12.38 eV, and the next band begins 4.40 eV above that.", "The rest of the states lies in shells that aren't named, such as most elements' outer s, or in no orbital, as between the atoms. At the conduction-band bottom it is so large that the named shells are a poor description. Most metals' empty p shells aren't projected on, so their neighbours' counts and shares take in part of that weight.", "The remaining notes are on the crystal's structure and ground state.", "The crystal's relaxation began in space group F-43m with 13 atoms in the primitive cell, and didn't keep that symmetry.", "The lowest calculated mixture of competing phases rests on the fitted energy of Fe, with which that metal's compounds are usually off by 0.1 eV for each of its atoms, and seldom by over 0.3. Alloys and other metal-rich compounds of Fe are left out in r²SCAN+U, and one of them might lower the mixture.", "The electrons with a U may settle in several states, and this is the lowest that a search found in this cell."]}, "run_times": {"this_property": ["Our DFT code, r²SCAN+U single point with density of states, 2 runs (26 atoms, 48 k-points, 567-point k-mesh for the density of states, spin-polarised): 4.6 to 4.7 min each on 16 vCPUs (AMD EPYC).", "Of these, the runs added for the analysis of the shells (methods run: r²SCAN+U) used 74 vCPU-minutes.", "Of these, the runs added for the analysis of the band edges (methods run: r²SCAN+U) used 75 vCPU-minutes.", "A calculation may also rest on runs that weren't added for it."]}}